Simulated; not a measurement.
{"formula": "Ba6UO8", "space_group": "Fm-3m", "property": "band gap", "method": {"name": "HSE06, without phonons or spin–orbit coupling", "program": "dft", "known_error": "In our tests HSE06 left no gap in two magnets that are measured to have one of about 1 eV or more."}, "notes": ["The calculation keeps the crystal's symmetry, so it could miss a gap that needs orbitals or charges to order, or atoms to pair.", "The remaining notes are on the crystal's structure and ground state.", "The ground state's moments on uranium are the spins alone, without the orbital moments that spin–orbit coupling brings. The real moments on uranium, and their order, may be quite different, or they may vanish.", "r²SCAN+U can choose the wrong magnetic order, or give one to a crystal that really has none."], "caution": "The crystal's structure or ground state is in some doubt; see the notes after the results.", "values": {"band_gap_eV": 0.0, "sizes_of_the_largest_moments_within_atomic_spheres_μB": {"U": 0.97}}, "structure": {"cell": {"a": 10.952}, "sites": [["Ba", "24d", 0, 0.25, 0.25], ["U", "4a", 0, 0, 0], ["O", "8c", 0.25, 0.25, 0.25], ["O", "24e", 0.1986, 0, 0]], "relaxed_in": "r²SCAN+U (U = 1 eV on uranium)", "starting_structure": "a guess, made by putting other elements into another crystal's structure, and relaxing or resizing it with learned potentials"}, "ground_state": {"method": "r²SCAN+U", "program": "dft", "energy_above_hull_meV_per_atom": 17, "band_gap_eV": 0.0, "band_gap_with_spin_orbit_eV": 0.0, "magnetic_order": "ferromagnetic"}, "notes_on_the_results": {"notes": ["The valence and conduction bands overlap, by at least 0.09 eV.", "It isn't counted as a half-metal in HSE06: the minority spin has a gap of 4.24 eV, but the Fermi level lies at or beyond its upper edge.", "The remaining notes are on the crystal's structure and ground state.", "The crystal comes out as a metal with its U, which suits insulators: a U favours moments, and an order of charges or orbitals that would open a gap can be missed."]}, "run_times": {"this_property": ["HSE06 single point (15 atoms, 4×4×4 k-mesh, spin-polarised): 5.3 min on 16 vCPUs (Intel Xeon).", "HSE06 single point (15 atoms, 4×4×4 k-mesh, spin-polarised): 92 s on 32 vCPUs (Intel Xeon).", "PBEsol+U single point, 3 runs (15 atoms, 2×2×2 k-mesh, spin-polarised): 7 to 13 s each on 4 vCPUs (Intel Xeon), summing to 30 s.", "PBEsol+U search for the lowest filling of the orbitals (15 atoms, 2×2×2 k-mesh, spin-polarised, light settings): 63 s on 4 vCPUs (Intel Xeon).", "Together these used 2.3 vCPU-hours."]}}